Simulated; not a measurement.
{"formula": "Mg3(AsO4)2", "space_group": "P2_1/c", "property": "band gap", "method": {"name": "HSE06, without phonons or spin–orbit coupling, but for the values that name the coupling", "program": "dft"}, "notes": ["HSE06's band edges were sought on its k-mesh, at points where the ground state's bands lie at or near their edges, and where its own levels pointed to a narrower gap. So a place that symmetry doesn't fix is usually taken from those bands, and is only rough.", "Coordinates of k are in the reciprocal axes of the conventional cell."], "caution": "The crystal's structure or ground state is in some doubt; see the notes after the results.", "structure": {"cell": {"a": 5.313, "b": 8.326, "c": 9.012, "beta": 120.39}, "sites": [["Mg", "2a", 0, 0, 0], ["Mg", "4e", 0.0028, 0.1428, 0.6033], ["As", "4e", 0.349, 0.6961, 0.3054], ["O", "4e", 0.1727, 0.6244, 0.7413], ["O", "4e", 0.2014, 0.5654, 0.1403], ["O", "4e", 0.2652, 0.6474, 0.4573], ["O", "4e", 0.2899, 0.199, 0.115]], "relaxed_in": "r²SCAN", "starting_structure": "a calculated one from the Materials Project"}, "values": {"band_gap_eV": 5.98, "gap_type": "indirect, but nearly direct", "valence_top_at": "near k = (0.02, 0.21, 0.37)", "conduction_bottom_at": "Γ", "least_direct_gap_eV": 6.0, "least_direct_gap_at": "Γ", "band_gap_with_spin_orbit_eV": 5.98}, "ground_state": {"method": "r²SCAN", "program": "dft", "energy_above_hull_meV_per_atom": 7, "band_gap_eV": 4.75, "magnetic_order": "none"}, "notes_on_the_results": {"notes": ["Spin–orbit coupling doesn't change the gap in r²SCAN on this structure, and so is taken not to change HSE06's.", "The remaining notes are on the crystal's structure and ground state.", "The crystal lies 7 meV per atom above another structure of this formula, one from the Materials Project in space group I-4."], "on_the_method": {"known_error": "In our tests on crystals other than halides to which it gave 4 to 6 eV, HSE06 missed 14 measured band gaps by 0.4 eV on average, nearly always too narrow, and 28 edges of absorption by as much, either way."}}, "run_times": {"this_property": ["HSE06 single point with band energies (26 atoms, 16 k-points, bands at 5 k-points): 29 s on 16 vCPUs (AMD EPYC).", "r²SCAN+SOC single point with band energies (26 atoms, 36 k-points, with a search for the band edges over many further k-points): 32 s on 16 vCPUs (AMD EPYC).", "Together these used 16 vCPU-minutes.", "Of these, the runs added for a study of the band edges with spin–orbit coupling (methods run: r²SCAN+SOC) used 8.5 vCPU-minutes.", "A calculation may also rest on runs that weren't added for it."]}}